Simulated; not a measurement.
{"formula": "La2Zr2O7", "space_group": "Cmc2_1", "property": "lattice thermal conductivity", "of": {"temperature_K": 300}, "method": {"name": "harmonic phonons by finite displacements in r²SCAN", "program": "Our DFT code for the forces and phonopy 4.13 for the interpolation, with our own scripts for the force constants and sums", "known_error": "In our tests of r²SCAN, 11 of 136 crystals with a measured structure had an imaginary mode, and in 7 crystals whose lowest mode was at 20i to 73i cm⁻¹, VASP's lay within 9 cm⁻¹ of it."}, "notes": ["Wavevectors q are in the reciprocal axes of the conventional cell.", "The remaining notes are on the crystal's structure and ground state.", "The gap in r²SCAN is typically 20 to 30% too narrow, by our tests."], "values": {"conductivity_W_per_m_K": null}, "structure": {"cell": {"a": 4.087, "b": 27.558, "c": 5.79}, "sites": [["La", "4a", 0, 0.0566, 0], ["La", "4a", 0, 0.2161, 0.4416], ["Zr", "4a", 0, 0.3423, 0.4534], ["Zr", "4a", 0, 0.4461, 0.9679], ["O", "4a", 0, 0.0415, 0.4389], ["O", "4a", 0, 0.1483, 0.9399], ["O", "4a", 0, 0.2849, 0.6849], ["O", "4a", 0, 0.2898, 0.195], ["O", "4a", 0, 0.3901, 0.7405], ["O", "4a", 0, 0.4114, 0.2746], ["O", "4a", 0, 0.4861, 0.6374]], "relaxed_in": "r²SCAN", "starting_structure": "a guess, made by putting other elements into another crystal's structure, and relaxing or resizing it with learned potentials"}, "ground_state": {"method": "r²SCAN", "program": "our DFT code", "energy_above_hull_meV_per_atom": 70, "magnetic_order": "none"}, "notes_on_the_results": {"notes": ["No conductivity was calculated, since the Boltzmann equation needs every phonon to be real.", "There are imaginary modes at 2 of the 6 wavevectors that were calculated. The lowest calculated mode is 102i cm⁻¹ at q = (1/2, 1/2, 0). It has 87% of its kinetic energy on O and 11% on La. O moves furthest. So the crystal would distort at 0 K, unless zero-point motion prevents it. Heat can make such a structure stable, which harmonic phonons can't show.", "The remaining notes are on the crystal's structure and ground state.", "The crystal lies 70 meV per atom above another structure of this formula, a measured one (COD 2002248) in space group Fd-3m."]}, "run_times": {"this_property": ["Our DFT code, r²SCAN single point (22 atoms, 48 k-points): 22 s on 4 vCPUs (AMD EPYC).", "Our DFT code, r²SCAN single point, 176 runs: from 9 s (22 atoms, 48 k-points) to 48 s (44 atoms, 24 k-points) on 16 vCPUs, summing to 53 min.", "Our DFT code, r²SCAN DFPT permittivity and Born charges with their ground state (22 atoms, 40 k-points, further k-points of its own for the field's response): 18 s on 16 vCPUs (AMD EPYC).", "phonopy, phonon spectrum and thermal properties from given force constants (22 atoms): 7 s on 4 vCPUs (AMD EPYC).", "phonopy, phonon density of states from given force constants (22 atoms): 3 s on 4 vCPUs (AMD EPYC).", "Together these used 14 vCPU-hours."]}}